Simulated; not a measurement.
{"formula": "AgAu7Ga2Sb2", "space_group": "I4/mmm", "property": "electric field gradients and quadrupole couplings", "method": {"name": "r²SCAN", "program": "dft", "known_error": "In our tests on 74 crystals, 83 quadrupole couplings of various elements lay typically 10% from the measured ones, and within 25% four times in five, though small ones can be far off."}, "notes": ["Spin–orbit coupling is left out, which can move the gradients at and beside Au and Sb. In our tests it moved some heavy elements' by next to nothing, and Bi's in Bi₂Se₃ by over half."], "caution": "Some of these results are doubtful; see the notes after them.", "values": {"sites": null}, "structure": {"cell": {"a": 4.002, "c": 31.783}, "sites": [["Ag", "2a", 0, 0, 0], ["Au", "2b", 0, 0, 0.5], ["Au", "4e", 0, 0, 0.299], ["Au", "8g", 0, 0.5, 0.0699], ["Ga", "4e", 0, 0, 0.3768], ["Sb", "4e", 0, 0, 0.2123]], "relaxed_in": "r²SCAN", "starting_structure": "a calculated one from the Alexandria database"}, "ground_state": {"method": "r²SCAN", "program": "dft", "energy_above_hull_meV_per_atom": 68, "magnetic_order": "none"}, "notes_on_the_results": {"notes": ["The gradients are for atoms at rest. Vzz is the tensor's principal value of largest size, in 10²¹ V/m², and η its asymmetry. C_Q is the size of eQVzz/h, for ¹⁹⁷Au, which has spin 3/2 and Q = +547 mb (Stone, IAEA, INDC(NDS)-0833, 2021). A site's number counts its element's sites in the structure's order. None is given as a value, since a gradient at Au didn't settle.", "The gradient at Au1 didn't settle, since its Vzz of about −2.30 changes by 1.18 on a coarser mesh of k-points.", "At Au2, Vzz = −22.9 along c (along its bonds to Ga and Sb) and η = 0, so ¹⁹⁷Au has C_Q = 302 MHz and its NQR line at 151 MHz. A coarser mesh of k-points changes it by 5%.", "At Au3, Vzz = +7.66 along c and η = 0.46, so ¹⁹⁷Au has C_Q = 101 MHz and its NQR line at 52.4 MHz. A coarser mesh of k-points changes it by 8%.", "By Löwdin's projections, Au2's d orbitals hold 9.56 electrons, and dxy + dx²−y² − (dxz + dyz)/2 − dz² is +0.05, with z along the axis of Vzz; Au3's d orbitals hold 9.68 electrons, and dxy + dx²−y² − (dxz + dyz)/2 − dz² is −0.01, with z along the axis of Vzz. These counts move charge from anions to cations, so they compare only between sites with like neighbours, and to about 0.03 electron. A positive imbalance makes Vzz more positive, but uneven p orbitals, which aren't counted, often outweigh it.", "Vzz at other sites: Ag +0.61, Ga −12.0, Sb −6.82. Vzz at Ag is unsure, since it changes much with the k-points.", "At another element's site that isn't called unsure, a coarser mesh of k-points may change the gradient by up to a quarter, or by 0.04 × 10²¹ V/m² where it is small."]}, "run_times": {"this_property": ["r²SCAN single point with electric field gradients (12 atoms, 784 k-points, 800 eV cutoff): 34 s on 16 vCPUs (AMD EPYC).", "r²SCAN single point with electric field gradients (12 atoms, 324 k-points, 800 eV cutoff): 2.6 min on 4 vCPUs (Intel Xeon).", "r²SCAN single point (12 atoms, 324 k-points): 73 s on 4 vCPUs (Intel Xeon).", "Together these used 25 vCPU-minutes."]}}